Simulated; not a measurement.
{"material": "Pm-3m MgAu(100) on Pm-3m Sr₃SnO(100)", "family": "joints between two conductors", "design": {"substrate": "Sr3SnO", "film": "MgAu", "fit": 1}, "method": "One abrupt interface between two stoichiometric slabs in vacuum, at 0 K, with the film strained to the substrate. Indices are on the axes of each space group's standard setting. Each crystal was relaxed beforehand in r²SCAN+rVV10 in VASP. The learned potential PET-MAD ranked its faces and endings, and with D3 chose the arrangement, and but for magnetic metals and some other magnets set the film's thinning and inner displacements and each slab's far face, which DFT holds as they are. r²SCAN+rVV10 in our DFT code (PAW, 480 eV, dipole correction) relaxed up to 6 Å on each side of the interface, and the same atoms of each slab alone, for up to three pairs of endings. The values are those of the pair with the highest work of separation less the cost of its two cuts, which is the potential's less what the bare slabs gain in DFT.", "check_against_measurements": {"summary": "The works were compared with published values for 30 pairs. The 6 pairs of solid elements, whose values rest on estimated surface energies, were 0.27 J/m² off (root mean square), but the 24 of a metal on a carbide, nitride or boride, mostly measured as liquid drops and then raised by 28% (the median by which the solid metals' calculated surface energies exceed their liquids' measured surface tensions), were 1.3 J/m² too high on average, and their differences hardly beat predicting none (1.15 against 1.26 J/m²). The work functions of 41 faces, nearly all of elements, were 0.31 eV off, and 0.11 eV too low on average. Works between other compounds, and the distance, are unchecked. About a fifth of the library was added after this comparison: most of its magnets, ordered alloys and semimetals, every crystal of over 24 atoms, and those with Pr, Nd or a noble gas.", "properties": {"work of separation": {"bar": "missed, with an error in a change of 1.18 J/m², against a bar of 0.45 and 1.44 for predicting no change", "least_change_taken_as_resolved": "1.45 J/m²"}, "contact potential": {"bar": "missed, with an error in a change of 0.41 eV, against a bar of 0.30 and 0.82 for predicting no change", "least_change_taken_as_resolved": "0.45 eV"}}}, "warnings": ["Nothing tests how far the two crystals would react in time, or whether this interface could be grown. Other faces, endings or oxygen contents can give very different values."], "caution": "Some of these results are doubtful; see the notes after them.", "substrate": {"formula": "Sr3SnO", "space_group": "Pm-3m", "lattice_lengths_A": [5.131, 5.131, 5.131], "face": "(100)", "cells_in_the_ending": 1, "outer_planes_before_relaxing": "Sr₂O, SrSn at 2.6 Å", "on_the_relaxed_bare_face": "each element's outermost atom lies at a depth of 0.0 Å for Sr, 0.2 Å for O and 2.5 Å for Sn", "bare_work_function_eV": 2.96}, "film": {"formula": "MgAu", "space_group": "Pm-3m", "lattice_lengths_A": [3.253, 3.253, 3.253], "face": "(100)", "cells_in_the_ending": 1, "outer_planes_before_relaxing": "Au, Mg at 1.6 Å", "on_the_relaxed_bare_face": "each element's outermost atom lies at a depth of 0.0 Å for Au and 1.5 Å for Mg", "note": "The lattice lengths are the unstrained crystal's, and the bare levels the strained film's.", "bare_work_function_eV": 4.81}, "fit": "5 cells of MgAu(100) on 2 of Sr₃SnO(100), with [02-1] along [011], in 52.7 Å² and 70 atoms; the film is strained by −0.2% and −0.2% in the plane and +0.5% along its normal", "values": {"work_of_separation_J_per_m2": 1.92, "shortest_distance_across_A": 2.69, "contact_potential_eV": 1.85}, "standard_errors": {"work_of_separation_J_per_m2": 0.09, "contact_potential_eV": 0.23, "shortest_distance_across_A": 0.02}, "definitions": {"work_of_separation_J_per_m2": "The energy to part the interface into two relaxed slabs, with the film still strained.", "shortest_distance_across_A": "The shortest distance between an atom of the substrate and one of the film.", "contact_potential_eV": "The film's work function less the substrate's, on the bare faces that join.", "standard_errors": "Rough allowances for tied endings, a field in a slab, charge in r²SCAN's bands or a semimetal's gap on the k-mesh. They aren't statistical, and leave out the method's own error."}, "search": ["the learned potential PET-MAD, with D3's dispersion, relaxed 32 placings of 4 pairs of endings, and has a work of separation of 1.81 J/m² for this one", "Sr₃SnO ends, before relaxing and in one cell of its face, in Sr₂O, SrSn at 2.6 Å", "MgAu ends, before relaxing and in one cell of its face, in Au, Mg at 1.6 Å"], "other_endings": ["in the same DFT with Sr₃SnO ending in SrSn, Sr₂O at 2.6 Å, which ranks 0.18 J/m² behind: contact potential +1.39 eV and work of separation 1.74 J/m², with a bare work function of 3.41 eV for Sr₃SnO and Au–Sn nearest across (its joined cell's furthest atom, of Au, moved 1.28 Å; less sure, for a rearranged joined cell)", "in the same DFT with Sr₃SnO ending in SrSn, Sr₂O at 2.6 Å and MgAu ending in Mg, Au at 1.6 Å, which ranks 0.70 J/m² behind: contact potential +0.05 eV and work of separation 1.20 J/m², with a bare work function of 3.41 eV for Sr₃SnO, a bare work function of 3.46 eV for MgAu and Mg–Sn nearest across (its joined cell's furthest atom, of Au, moved 0.75 Å)", "another pair of endings ties with the first, in this ranking or in the potential's alone, so its values could have come first"], "bonding": "shortest distance across 2.69 Å (Au–O, the film's atom first); contacts within 1.17 times their covalent radii and 0.7 Å of both atoms' shortest: Au–Sr 15.2 per nm² at 3.05–3.41 Å", "structure": {"cell_A": [[5.131, 5.131, 0.0], [-5.131, 5.131, 0.0], [0.0, 0.0, 40.32]], "symbols": "Sr Sn Sr Sr O Sr Sn Sr Sr O Sr Sn Sr Sr O Sr Sn Sr Sr O Sr Sn Sr Sr O Sr Sn Sr Sr O Mg Au Mg Au Mg Au Mg Au Mg Au Mg Au Mg Au Mg Au Mg Au Mg Au Mg Au Mg Au Mg Au Mg Au Mg Au Mg Au Mg Au Mg Au Mg Au Mg Au", "substrate_atoms": 30, "positions_from_the_learned_potential_A": [[2.56, 2.57, 6.67], [5.13, 5.13, 7.03], [-0.0, 2.57, 9.41], [-2.57, 5.13, 9.41], [2.56, 2.56, 9.38], [2.57, 2.57, 12.01], [0.0, 0.0, 12.01], [0.0, 2.57, 14.58], [-2.57, 5.13, 14.58], [2.57, 2.57, 14.58], [-2.55, 7.69, 17.21], [0.0, 10.26, 17.14], [-0.01, 2.15, 19.83], [-2.13, 5.09, 19.88], [2.57, 2.58, 19.6], [2.56, 7.7, 6.67], [-0.01, 5.13, 7.03], [-0.0, 7.7, 9.41], [2.56, 5.13, 9.41], [2.56, 7.7, 9.38], [-2.57, 2.57, 12.01], [0.0, 5.13, 12.01], [0.0, 7.7, 14.58], [2.57, 5.13, 14.58], [-2.57, 2.57, 14.58], [-2.57, 2.57, 17.17], [0.01, 5.12, 17.14], [0.01, 8.11, 19.87], [2.17, 5.17, 19.85], [-2.56, 2.56, 19.52], [2.46, 7.62, 33.65], [3.49, 5.57, 32.17], [2.46, 7.62, 30.47], [3.49, 5.57, 28.86], [2.46, 7.61, 27.2], [3.52, 5.56, 25.59], [2.38, 7.62, 23.8], [3.7, 5.61, 22.49], [0.41, 1.46, 33.65], [-3.7, 4.54, 32.17], [0.41, 1.46, 30.47], [-3.7, 4.54, 28.86], [0.4, 1.47, 27.23], [-3.75, 4.49, 25.58], [0.48, 1.59, 24.05], [-3.86, 4.71, 22.42], [1.43, 4.54, 33.65], [2.46, 2.49, 32.17], [1.43, 4.54, 30.47], [2.46, 2.49, 28.86], [1.43, 4.57, 27.23], [2.5, 2.53, 25.73], [1.56, 4.5, 23.92], [-2.69, 7.57, 22.25], [-0.62, 8.65, 33.65], [0.41, 6.59, 32.17], [-0.62, 8.65, 30.47], [0.41, 6.59, 28.86], [-0.59, 8.65, 27.24], [0.41, 6.56, 25.56], [-0.65, 8.53, 23.88], [0.27, 6.33, 22.38], [-1.65, 5.57, 33.65], [-0.62, 3.52, 32.17], [-1.64, 5.57, 30.47], [-0.62, 3.52, 28.86], [-1.66, 5.56, 27.23], [-0.65, 3.56, 25.61], [-1.76, 5.59, 23.99], [-0.58, 3.6, 22.51]], "relaxed_positions_A": [[2.56, 2.57, 6.67], [5.13, 5.13, 7.03], [-0.0, 2.57, 9.41], [-2.57, 5.13, 9.41], [2.56, 2.56, 9.38], [2.57, 2.57, 12.01], [0.0, 0.0, 12.01], [0.0, 2.57, 14.58], [-2.57, 5.13, 14.58], [2.57, 2.57, 14.58], [-2.57, 7.69, 17.2], [-0.01, 10.25, 17.13], [-0.03, 2.15, 19.85], [-2.17, 5.08, 19.88], [2.55, 2.57, 19.58], [2.56, 7.7, 6.67], [-0.01, 5.13, 7.03], [-0.0, 7.7, 9.41], [2.56, 5.13, 9.41], [2.56, 7.7, 9.38], [-2.57, 2.57, 12.01], [0.0, 5.13, 12.01], [0.0, 7.7, 14.58], [2.57, 5.13, 14.58], [-2.57, 2.57, 14.58], [-2.57, 2.56, 17.17], [-0.01, 5.13, 17.13], [0.01, 8.08, 19.87], [2.16, 5.15, 19.86], [-2.58, 2.56, 19.49], [2.47, 7.64, 33.56], [3.49, 5.58, 32.07], [2.47, 7.64, 30.38], [3.5, 5.58, 28.77], [2.47, 7.63, 27.12], [3.54, 5.6, 25.54], [2.42, 7.64, 23.77], [3.7, 5.59, 22.45], [0.41, 1.48, 33.56], [-3.69, 4.56, 32.07], [0.42, 1.48, 30.38], [-3.69, 4.56, 28.77], [0.41, 1.49, 27.17], [-3.75, 4.53, 25.54], [0.47, 1.6, 23.99], [-3.85, 4.68, 22.42], [1.44, 4.56, 33.56], [2.47, 2.5, 32.07], [1.44, 4.56, 30.38], [2.47, 2.5, 28.77], [1.45, 4.57, 27.16], [2.49, 2.52, 25.66], [1.58, 4.51, 23.92], [-2.64, 7.58, 22.27], [-0.61, 8.66, 33.56], [0.42, 6.61, 32.07], [-0.61, 8.66, 30.38], [0.42, 6.61, 28.77], [-0.59, 8.65, 27.17], [0.43, 6.56, 25.53], [-0.63, 8.54, 23.91], [0.33, 6.38, 22.41], [-1.64, 5.58, 33.56], [-0.61, 3.53, 32.07], [-1.64, 5.58, 30.38], [-0.61, 3.53, 28.77], [-1.65, 5.57, 27.17], [-0.63, 3.58, 25.56], [-1.75, 5.6, 23.97], [-0.56, 3.66, 22.47]], "largest_force_eV_per_A": 0.016}, "notes_on_the_results": {"warnings": ["Sr₃SnO has few states at its Fermi level, which its faces, strain or doping can therefore move, and it's calculated without spin–orbit coupling."]}, "run_times": ["structure search with the learned potential PET-MAD and D3 (70 atoms): 109 s on 16 vCPUs (Intel Xeon).", "r²SCAN+rVV10 relaxation of a slab in our DFT code, 3 runs (40 to 70 atoms): 21 to 82 s each on 16 vCPUs (AMD EPYC).", "r²SCAN+rVV10 single point of a slab in our DFT code, 3 runs (40 to 70 atoms): 52 to 329 s each on 16 vCPUs (AMD EPYC, Intel Xeon).", "r²SCAN+rVV10 relaxation of a slab in our DFT code, 4 runs (30 to 70 atoms): 59 to 394 s each on 16 vCPUs (AMD EPYC).", "r²SCAN+rVV10 single point of a slab in our DFT code, 4 runs (30 to 70 atoms): 142 to 2,288 s each on 16 vCPUs (AMD EPYC, Intel Xeon)."]}